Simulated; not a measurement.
{"formula": "MnSb2F12", "space_group": "P-1", "property": "surface energy and band edges", "of": {"face": "(0 1 1)", "termination": "F, with F at 0.66 Å and F at 1.45 Å beneath it as cut"}, "method": {"name": "r²SCAN+U+rVV10 (U = 1.7 eV on Mn) on a slab, with HSE06 for the band edges that are marked so", "program": "dft", "known_error": "Magnets with a gap are untested, and on ten faces of other crystals ionisation energies were on average 0.8 eV too low in r²SCAN and 0.4 eV off in HSE06, and up to 1.7 and 1.1 too low. No slab in those tests had a U."}, "notes": ["The slab was started in the crystal's magnetic order, and no other was tried at the face.", "Layers, chains or molecules can stay where the learned potential left them, with forces under the limit, so the outer atoms' moves are unsure.", "The moments are sizes, for each element's outermost atoms, however deep those lie. Each is within a sphere whose radius is about 0.4 of its atom's shortest bond, so a change in that bond at the face changes the value by that alone.", "The cut isn't flat, but goes round some atoms.", "The cut breaks 4.7 Mn–F (2.12 Å) bonds per nm², for the two new faces together.", "With a U, the d or f electrons at a face may have several states, and no other was sought.", "The slab is bare and stoichiometric. A learned potential (PET-OMat) chose its cut and starting positions, from which r²SCAN+U+rVV10 relaxed it, with its middle held. A reconstruction may have been missed.", "The values leave out spin–orbit coupling.", "The remaining notes are on the crystal's structure and ground state.", "In our tests on five chlorides and bromides, the gap in r²SCAN with a U was up to 1.5 eV too narrow. We have tested no fluoride, whose gap may be several eV too narrow.", "r²SCAN+U+rVV10 can choose the wrong magnetic order, or give one to a crystal that really has none."], "caution": "Some of these results are doubtful; see the notes after them.", "values": {"surface_energy_J_per_m2": 0.32, "ionisation_energy_eV": 9.42, "electron_affinity_eV": 5.92, "ionisation_energy_hse06_eV": 10.24, "electron_affinity_hse06_eV": 5.6, "gap_at_face_eV": 3.5, "tensile_surface_stress_averaged_over_directions_N_per_m": 0.3, "outer_atoms_move_out_from_slab_middle_A": {"F": 0.59}, "moment_within_spheres_of_topmost_atoms_μB": {"Mn": 4.23}, "their_moment_within_spheres_in_the_crystal_μB": {"Mn": 4.28}}, "structure": {"cell": {"a": 4.988, "b": 5.497, "c": 8.547, "alpha": 74.42, "beta": 89.86, "gamma": 63.13}, "sites": [["Mn", "1a", 0, 0, 0], ["Sb", "2i", 0.2569, 0.5153, 0.7292], ["F", "2i", 0.0337, 0.2583, 0.4536], ["F", "2i", -0.0037, 0.7292, 0.8657], ["F", "2i", 0.0651, 0.2728, 0.7939], ["F", "2i", 0.4473, 0.7432, 0.7125], ["F", "2i", 0.4737, 0.7334, 0.0646], ["F", "2i", 0.4651, 0.7369, 0.3706]], "relaxed_in": "r²SCAN+U+rVV10 (U = 1.7 eV on Mn)", "starting_structure": "a measured one from the Crystallography Open Database", "slab": {"atoms": 150, "thickness_A": 23.6, "surface_cell": {"a": 4.99, "b": 16.97, "gamma": 90.2}}}, "ground_state": {"method": "r²SCAN+U+rVV10", "program": "dft", "energy_above_hull_meV_per_atom": 0, "magnetic_order": "antiferromagnetic"}, "notes_on_the_results": {"notes": ["Relaxing moves F atoms by up to 1.1 Å, so the values are of a face that has rearranged, and may no longer end as it was cut.", "Another cut of this face gives 0.31 J/m².", "The remaining notes are on the crystal's structure and ground state.", "Its volume ends 7% smaller than in the measured structure from which it began. The calculation leaves out thermal and zero-point expansion."]}, "run_times": {"this_property": ["The learned potential PET-OMat, first guess at the structure, which DFT may not use (30 atoms): 9 s on 4 vCPUs (Intel Xeon).", "The learned potential PET-OMat, screening and relaxations of candidate slabs, 4 runs: from 2.3 min (at most 96 atoms, 1 face) to 8.2 min (at most 96 atoms, 11 faces) on 16 vCPUs, summing to 20 min.", "r²SCAN+U+rVV10 relaxation in a fixed cell, 8 runs (spin-polarised, cell with vacuum): from 31 s (60 atoms, 8 k-points, 4 steps) to 5.8 min (150 atoms, 4 k-points, 10 steps) on 16 vCPUs (AMD EPYC), summing to 20 min.", "r²SCAN+U+rVV10 single point, 15 runs (spin-polarised): from 14 s (30 atoms, 45 k-points) to 2.7 min (150 atoms, 10 k-points, cell with vacuum) on 16 vCPUs (AMD EPYC), summing to 17 min.", "r²SCAN+U+rVV10 single point with band energies, 6 runs (spin-polarised): from 10 s (30 atoms, 24 k-points, bands at 1 k-point) to 8.9 min (150 atoms, 10 k-points, bands at 22 k-points, cell with vacuum) on 16 vCPUs (AMD EPYC), summing to 24 min.", "HSE06 single point with band energies (30 atoms, 18 k-points, bands at 4 k-points, spin-polarised): 89 s on 16 vCPUs (AMD EPYC).", "HSE06 single point, 2 runs (60 atoms, 6 k-points, spin-polarised, cell with vacuum): 48 to 57 min each on 16 vCPUs (AMD EPYC).", "HSE06 single point, 2 runs (90 atoms, 3 k-points, spin-polarised, cell with vacuum): 49 to 82 min each on 32 vCPUs.", "Together these used 120 vCPU-hours.", "These runs were for 4 cuts of its faces together."]}}